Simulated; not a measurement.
{"formula": "Ba2Ge3Si", "space_group": "Fmmm", "property": "optical response and colour of a metal", "method": {"name": "r²SCAN", "program": "dft", "known_error": "In our tests on 21 metals, its reflectance near 633 nm missed the measured one by 4 percentage points in the median, but by 19 to 28 in copper, TiN and AuAl₂, and in an earlier test by 38 in VN."}, "notes": ["The spectrum is that of independent particles, without local fields or spin–orbit coupling. The free electrons' damping isn't calculated, but taken as 0.1 eV. The transitions between bands are smeared by 0.1 eV, and their lifetimes, which would smooth peaks and dips, are left out.", "A reflectance is a flat surface's at normal incidence, and the colour is that of its mirror reflection in daylight. They and ε are means over polarisations. The film is free-standing and has that mean ε, and the sunlight is AM1.5G. The sphere is far smaller than the wavelength, and a value for a range is a mean over photon energy. The dip is the lowest clear local minimum from 390 to 750 nm, and its place is only rough.", "The lowest plasmon is taken as the first energy at which ε₁ rises through zero with an ε₂ under 2, or under 5 if that zero is sharp. The strongest peak of energy loss can lie far higher. Over 8 eV ε₁ often grazes zero, so the plasmon can be many eV wide, and another zero could have counted. Its energy hasn't been tested against measurement."], "structure": {"cell": {"a": 9.084, "b": 9.79, "c": 15.1}, "sites": [["Ba", "8f", 0.25, 0.25, 0.25], ["Ba", "8h", 0, 0.2405, 0], ["Ge", "8i", 0, 0, 0.1735], ["Ge", "16n", 0.2328, 0, 0.414], ["Si", "8i", 0, 0, 0.3355]], "relaxed_in": "r²SCAN", "starting_structure": "a calculated one from the Alexandria database"}, "values": {"unscreened_plasma_energy_of_free_electrons_eV": 3.23, "least_unscreened_plasma_energy_over_polarisations_eV": 2.24, "polarisation_of_plasmon_and_onset": "along c", "lowest_plasmon_eV": 11.46, "interband_onset_eV": null, "reflectance_percent": {"450 nm": 41, "550 nm": 42, "633 nm": 43, "650 nm": 44}, "permittivity_at_633_nm": {"ε1": -0.81, "ε2": 13}, "dip_in_reflectance": {"wavelength_nm": 420, "reflectance_percent": 39}, "interband_ε2": {"0.5 eV": 45, "0.75 eV": 49, "1 eV": 33, "1.25 eV": 25, "1.5 eV": 17, "2 eV": 13, "3 eV": 9.4, "5 eV": 6.5}, "plasmonic_quality_−ε1/ε2_at_633_nm": 0.06, "colour_CIELAB": {"L*": 71, "a*": -1, "b*": 1, "C*": 1}, "sunlight_absorbed_by_an_opaque_piece_percent": 47, "daylight_through_a_10_nm_film_percent": 35, "width_of_hyperbolic_range_eV": 0.0, "absorption_of_a_small_sphere_in_water_um2_per_um3": {"400 to 700 nm": 18, "700 to 1350 nm": 8.6}, "mean_interband_ε2_from_800_to_2500_nm": 34}, "ground_state": {"method": "r²SCAN", "program": "dft", "energy_above_hull_meV_per_atom": 85, "magnetic_order": "none"}, "notes_on_the_results": {"notes": ["The free electrons' plasma energy is 3.23 eV (3.6 along a, 2.2 along b and 3.7 along c). The plasmon is given for light polarised along c, where the crystal conducts best. That polarisation's ε₁ first rises through zero at 2.16 eV, but with an ε₂ of 13 that is too damped to count as a plasmon. The lowest zero that is sharp, or has little loss, is the plasmon at 11.46 eV.", "For light polarised along c, the ε₂ of the transitions between bands is already over 1 at 0.3 eV, the lowest energy that is looked at, so no onset is given. A clear window, in which it stays under 1 just above the plasmon, is looked for only where the plasmon lies under 5 eV.", "At 633 nm, by axis, ε is −0.82 + 20i along a, 1.4 + 4.2i along b and −3.0 + 14i along c. Depending on the polarisation, it reflects 55% along a, 23% along b and 53% along c, a contrast of 32 points.", "The absorption of a small sphere of it in water has no strong, clear peak between 0.5 and 5 eV, but rises to 73 μm² per μm³ by 5 eV. The sphere's plasmon needs ε₁ near −3.5 and a small ε₂.", "From 1.79 eV to 6.03 eV, ε₁ is negative for one polarisation and positive for another, and that is the widest of several such stretches. But to count as hyperbolic it has to be larger in size than ε₂ in both, and no such range is 0.05 eV wide. Within that stretch it comes nearest at 4.76 eV, where ε is −3.6 + 6.0i along a, 4.1 + 7.1i along b and −3.8 + 6.8i along c."]}, "run_times": {"this_property": ["r²SCAN single point with independent-particle optics (12 atoms, 192 k-points, 48-point k-mesh for the optics, 180 bands, k·p interpolation between the k-points): 2.1 min on 4 vCPUs (AMD EPYC)."]}}